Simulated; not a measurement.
{"formula": "NiPt5Al2", "space_group": "Pbam", "property": "orbital make-up of the electronic states", "method": {"name": "r²SCAN, with Löwdin's projections of the states", "program": "our DFT code", "known_error": "In our tests on 61 crystals, our DFT code and VASP agreed within 0.05 eV on a centre and 1 point on a share nine times in ten, but another choice of orbitals often changes a share by 10 to 60% of itself, and typically moves a centre by 0.1 eV, or by 0.3 for an early metal's d and 0.7 for a metal's p."}, "notes": ["Our DFT code projects the states on free atoms' orbitals, made orthogonal by Löwdin's method, and our own script averages over energy, so counts and shares are approximate.", "A shell's centre is the mean energy of the middle 80% of its filled states, over all its element's atoms, and its marks are the means around their 10% and 90% points. Its count includes its share of the bonds, so a formally empty shell has one too.", "Energies are from the Fermi level, and states are counted down to −12 eV, or −17 for Al 3p. A shell may have gaps between its marks, so its centre is a mean and needn't be a level. Weight in a distant band can pull a mark far out, and the centre too.", "Densities of states are of both spins, and are converged to about 5%, except beside narrow peaks and in dips. Those at the Fermi level are averaged over about 0.1 eV, so beside a steep edge they take in its tail.", "The rest of the states lies in shells that aren't named, such as most elements' outer s, or in no orbital, as between the atoms. Most metals' empty p shells aren't projected on, so their neighbours' counts and shares take in part of that weight.", "These states are calculated without spin–orbit coupling, which would split Pt 5d.", "The remaining notes are on the crystal's structure and ground state.", "r²SCAN can give a metal moments that are too large, or that the real one lacks, and can choose the wrong order."], "structure": {"cell": {"a": 5.412, "b": 10.781, "c": 3.888}, "sites": [["Ni", "2a", 0, 0, 0], ["Pt", "2c", 0, 0.5, 0], ["Pt", "4g", 0.0405, 0.2399, 0], ["Pt", "4h", 0.2254, 0.8848, 0.5], ["Al", "4h", 0.2269, 0.6275, 0.5]], "relaxed_in": "r²SCAN", "starting_structure": "a calculated one from the Alexandria database"}, "values": {"filled_shells": {"Ni 3d": {"electrons_per_atom": 8.7, "centre_eV": -1.98, "lower_mark_eV": -4.3, "upper_mark_eV": -0.7}, "Pt 5d": {"electrons_per_atom": 9.0, "centre_eV": -3.66, "lower_mark_eV": -6.2, "upper_mark_eV": -1.2}, "Al 3p": {"electrons_per_atom": 2.1, "centre_eV": -4.97, "lower_mark_eV": -8.0, "upper_mark_eV": -1.6}}, "states_at_the_fermi_level_per_eV_per_atom": 0.45, "mean_states_per_eV_per_atom_in_ranges_from_the_fermi_level": {"−1.5 to 0 eV": 0.93, "−0.3 to 0 eV": 0.5, "0 to 0.3 eV": 0.52, "0 to 1.5 eV": 0.29}, "shares_at_the_fermi_level_percent": {"Pt 5d": 54, "Ni 3d": 23, "Al 3p": 6, "the rest": 17}, "states_at_the_fermi_level_per_eV_per_atom_of_its_element": {"Ni 3d": 0.84, "Pt 5d": 0.39, "Al 3p": 0.1}}, "ground_state": {"method": "r²SCAN", "program": "our DFT code", "energy_above_hull_meV_per_atom": 9, "magnetic_order": "ferromagnetic"}, "notes_on_the_results": {"notes": ["Within 1.5 eV of the Fermi level the density of states, per eV and atom and averaged over about 0.1 eV, is highest (1.35) at −1.20 eV. Within 1.5 eV of the Fermi level it is lowest (0.12) at +0.85 eV."]}, "run_times": {"this_property": ["Our DFT code, r²SCAN single point with density of states (16 atoms, 252 k-points, 1,224-point k-mesh for the density of states, spin-polarised): 95 s on 16 vCPUs (AMD EPYC)."]}}